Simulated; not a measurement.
{"formula": "SmRu2CP", "space_group": "Cmcm", "property": "plasma frequency and Fermi velocity", "method": {"name": "r²SCAN", "program": "Our DFT code and BoltzTraP2 26.3.1", "known_error": "In our tests on 28 metals, its plasma frequencies missed the measured ones by 13% in the median and were mostly too high, most of all in the magnets Fe and FeSn, at 1.7 and 2.6 times the measured."}, "notes": ["BoltzTraP2 interpolated the bands from 264 irreducible k-points. The sums over the Fermi surface are at 300 K, without spin–orbit coupling. The plasma frequency is Drude's, unscreened. All electrons are taken to have one mean free path λ, which isn't calculated. Correlations that make electrons heavier are left out.", "The remaining notes are on the crystal's structure and ground state.", "Sm is calculated as trivalent, with its 4f electrons held in the core, so their moment and levels are left out. Its PAW file is pslibrary's, regenerated with an added f projector that was set by agreement with VASP."], "structure": {"cell": {"a": 3.846, "b": 10.932, "c": 7.087}, "sites": [["Sm", "4c", 0, 0.454, 0.25], ["Ru", "8f", 0, 0.1663, 0.0541], ["C", "4a", 0, 0, 0], ["P", "4c", 0, 0.7301, 0.25]], "relaxed_in": "r²SCAN", "starting_structure": "a calculated one from the Materials Project"}, "values": {"plasma_frequency_eV": 3.06, "rms_fermi_velocity_1e5_m_per_s": 4.24, "resistivity_times_mean_free_path_1e-16_ohm_m2": 23.7, "lowest_plasma_frequency_eV": 2.24, "highest_plasma_frequency_eV": 3.86, "resistivity_times_mean_free_path_along_best_axis_1e-16_ohm_m2": 15.5, "resistivity_times_mean_free_path_along_worst_axis_1e-16_ohm_m2": 43.5}, "ground_state": {"method": "r²SCAN", "program": "our DFT code", "energy_above_hull_meV_per_atom": 0, "magnetic_order_without_4f_moments": "none"}, "notes_on_the_results": {"notes": ["The plasma frequency is 3.86 eV along c, 2.85 along a and 2.24 along b, with a root mean square of 3.06. On their own k-mesh, these sums have 0.30 states per eV and atom at the Fermi level.", "The resistivity times λ is 15.5 × 10⁻¹⁶ Ω m² along c, 25.6 along a and 43.5 along b, with a harmonic mean of 23.7."]}, "run_times": {"this_property": ["Our DFT code, r²SCAN single point with band energies, 3 runs (10 atoms, 300 k-points): from 9 s (bands at 320 k-points) to 13 s (bands at 264 k-points) on 16 vCPUs (AMD EPYC), summing to 33 s.", "BoltzTraP2, band interpolation and Boltzmann transport, 2 runs (10 atoms, 5 bands): 5 s (102 irreducible k-points) and 5 s (264 irreducible k-points) on 4 vCPUs (AMD EPYC).", "Together these used 9.5 vCPU-minutes."]}}